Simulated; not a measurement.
{"formula": "Ca2Si", "space_group": "Pnma", "property": "point defect", "of": {"defect": "C on Si's site"}, "method": {"name": "DD-RSH-CAM supercell at one k-point, with the atoms held where r²SCAN left them after a search in PBEsol, and corrected for its size", "program": "VASP 6.6.1, with our DFT code for the band gap and the permittivities, our DFT code for the step to the valence-band top, and pydefect 0.10.1 for the correction", "known_error": "This sort of defect wasn't checked systematically, but donors' levels deeper than 0.1 eV were 0.4 eV from measured ones on average, and anion vacancies' 0.2 eV. Any check of this hybrid's levels against measurement, here or in the notes, used r²SCAN's step from the supercell's highest filled level to the valence-band top. None was repeated with the hybrid's own step, which is used here. That step is calculated in our DFT code, and is taken to be the same in VASP."}, "notes": ["Those differ slightly, which adds to the error of any difference between the runs, and can by itself fail a check.", "Charges from +2 to −2 were calculated, in a supercell of 48 atoms whose images lie 11.8 Å apart. There, at one mean-value k-point, away from Γ, VASP relaxed 17 defect structures with PBEsol, and then, with r²SCAN, the best at each charge that the defect held. A relaxation stops, often at its first step in the second functional, once it is predicted to gain under 4 meV more in the first or 8 meV in the second, and that gain is counted. One that runs out of steps may have up to 50 meV left. The size correction (after Kumagai and Oba) uses a static permittivity of 23 to 27 by axis, from our DFT code's perturbation theory with r²SCAN. That functional gives this crystal a direct gap of only 0.54 eV, so the permittivity is a rough one, from a coarse k-mesh that avoids the points of high symmetry."], "caution": "Some of these results are doubtful; see the notes after them.", "structure": {"cell": {"a": 7.619, "b": 4.815, "c": 9.007}, "sites": [["Ca", "4c", 0.0194, 0.25, 0.1776], ["Ca", "4c", 0.1537, 0.25, 0.5751], ["Si", "4c", 0.2534, 0.25, 0.8958]], "relaxed_in": "r²SCAN", "starting_structure": "a calculated one from the Materials Project"}, "values": {"host_band_gap_eV": 0.67, "stable_charges": [1, 0], "further_charges_may_be_stable": true, "transition_levels": [{"charges": "+1/0", "above_valence_band_eV": 0.08, "below_conduction_band_eV": 0.59}]}, "ground_state": {"method": "r²SCAN", "program": "our DFT code", "energy_above_hull_meV_per_atom": 0, "magnetic_order": "none"}, "notes_on_the_results": {"notes": ["VASP then ran DD-RSH-CAM on three of the defect's structures and on the perfect cell, with the atoms held. Those are the states that were stable in r²SCAN or might become so, and the hybrid hasn't tested any other charge. The valence-band top is the perfect cell's highest level, moved by DD-RSH-CAM's own step from its k-point to the true top, and the gap of 0.7 eV is DD-RSH-CAM's by our DFT code. The step from the perfect cell's highest filled level to the valence-band top is 0.16 eV, by two DD-RSH-CAM runs in our DFT code on r²SCAN's structures: the perfect supercell at its one k-point, and the crystal's own cell on a k-mesh. Having only one k-point shifts that level, usually downwards through the exact exchange, and counting the step from it cancels that error. DD-RSH-CAM's share of exact exchange falls from 100% at short range to 8% at long range, which is the inverse of the crystal's electronic permittivity, and is half way between at 0.4 Å.", "A charge of +2 isn't counted, since its last carriers may belong to the host, and stay near the defect only in so small a cell. But it may be a real state of the defect.", "As the Fermi level rises through the gap, the defect's charge seems to go from +2 to +1, then 0. (+2/+1) isn't settled, and came out 0.05 eV above the valence-band top and 0.62 eV below the conduction-band bottom. (+1/0) lies 0.08 eV above the valence-band top and 0.59 eV below the conduction-band bottom. No negative state was found to be stable in the gap.", "Counting from the valence-band top, the study from r²SCAN's energies, in HSE06's gap of 0.7 eV, has no level in the gap.", "At a charge of 0, it has 5 Ca at 2.56 to 2.68 Å, where Si had 9 Ca at 2.98 to 3.56 Å (of which 4 Ca are now 3.57 to 3.96 Å away), and lies 0.4 Å off the site. At a charge of +1, with one unpaired electron and 51% of the atoms' spin on one C, it has 1 Si at 1.86 Å and 4 Ca at 2.52 to 2.68 Å, where Si had 9 Ca at 2.98 to 3.56 Å (of which 5 Ca are now 4.89 to 5.41 Å away), and lies 3.1 Å off the site. At a charge of +2, with two unpaired electrons and 43% of the atoms' spin on one C, it has 1 Si at 1.86 Å and 4 Ca at 2.53 to 2.74 Å, where Si had 9 Ca at 2.98 to 3.56 Å (of which 5 Ca are now 4.90 to 5.39 Å away), and lies 3.1 Å off the site.", "That near the valence-band top, and at so high a charge, (+2/+1) may not lie in the gap at all, given the error of the correction for the cell's size.", "Each charge's spin was chosen in PBEsol, at a k-point that splits degenerate levels, so a higher one may be the true one. At a charge of +1 and +2 it has moved so far that it is really an interstitial beside a vacancy. An electron that might trap itself beside it wasn't sought. Only the nearest neighbours are listed, so longer bonds may be left out.", "The remaining notes are on the crystal's structure and ground state.", "At its size, the gap in r²SCAN is typically 20 to 40% too narrow, by our tests, and can be under half the real one."]}, "run_times": {"this_property": ["Our DFT code, r²SCAN DFPT permittivity and Born charges with their ground state (12 atoms, 120 k-points, further k-points of its own for the field's response): 69 s on 16 vCPUs (AMD EPYC).", "Our DFT code, RPA@r²SCAN dielectric matrix at one q-point with its ground state (12 atoms, 2 k-points, 1,378 empty bands, 150 eV screening cutoff): 30 s on 16 vCPUs (AMD EPYC).", "Our DFT code, DD-RSH-CAM single point (12 atoms, 54 k-points): 99 s on 16 vCPUs (AMD EPYC).", "Our DFT code, DD-RSH-CAM's screened stand-in single point with band energies (12 atoms, 54 k-points, bands at 2 k-points): 1.9 min on 16 vCPUs (AMD EPYC).", "Our DFT code, r²SCAN single point (12 atoms, 45 k-points): 7 s on 4 vCPUs (AMD EPYC).", "Our DFT code, HSE06 single point with band energies (12 atoms, 54 k-points, bands at 2 k-points): 88 s on 16 vCPUs (AMD EPYC).", "Our DFT code, r²SCAN single point with band energies (12 atoms, 72 k-points, bands at 4 k-points): 14 s on 4 vCPUs (AMD EPYC).", "Our DFT code, r²SCAN DFPT permittivity and Born charges with their ground state (12 atoms, 45 k-points): 2.3 min on 16 vCPUs (AMD EPYC).", "Our DFT code, r²SCAN DFPT Γ-point phonons with their ground state (12 atoms, 45 k-points): 6.8 min on 16 vCPUs (AMD EPYC).", "pydefect, finite-size charge corrections, 19 runs: 2 to 3 s each on 4 vCPUs, summing to 44 s.", "Our DFT code, DD-RSH-CAM single point of the perfect supercell for the step to the valence-band top (48 atoms, 1 k-point): 19 s on 16 vCPUs (Intel Xeon).", "Our DFT code, DD-RSH-CAM single point with band edges for the step to the valence-band top (12 atoms, 60 k-points): 29 s on 16 vCPUs (Intel Xeon).", "Its runs, timed or not, include those on the perfect crystal, and the semilocal search for the defect's structures."]}}